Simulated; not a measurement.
{"formula": "Mn2HfSe4", "space_group": "P4_122", "property": "electric field gradients and quadrupole couplings", "method": {"name": "r²SCAN", "program": "dft", "known_error": "In our tests on 74 crystals, none a known magnet or with a U, 83 quadrupole couplings lay typically 10% from the measured ones, but small ones can be far off, and in four salts with nearly degenerate d orbitals Fe's Mössbauer splittings were mostly 1.6 to 3 times too large."}, "notes": ["The gradients are for atoms at rest. Vzz is the tensor's principal value of largest size. A coupling is the size of eQVzz/h, for the isotope's tabulated quadrupole moment Q (Stone, IAEA, INDC(NDS)-0833, 2021). A site's number counts its element's sites in the structure's order.", "Spin–orbit coupling is left out, which can move the gradients at and beside Hf. In our tests it moved some heavy elements' by next to nothing, and Bi's in Bi₂Se₃ by over half.", "The gradients are those of the magnetic state, whose order, uneven filling of the orbitals or slight distortion can give a site a gradient or an asymmetry that the structure's symmetry forbids. Where it makes a site's atoms differ, the largest is given. An NQR line leaves out the hyperfine field of that order, which would split it.", "The remaining notes are on the crystal's structure and ground state.", "r²SCAN can choose the wrong magnetic order, or give one to a crystal that really has none."], "caution": "The crystal's structure or ground state is in some doubt; see the notes after the results.", "values": {"sites": {"Mn1": {"Vzz_1e21_V_per_m2": -0.35, "asymmetry": 0.3, "Vzz_axis": "at 79° to its shortest bond (to Se)", "isotope": "55Mn", "quadrupole_coupling_size_MHz": 2.82, "highest_NQR_line_MHz": 0.83}, "Mn2": {"Vzz_1e21_V_per_m2": 1.31, "asymmetry": 0.6, "Vzz_axis": "at 88° to its shortest bond (to Se)", "isotope": "55Mn", "quadrupole_coupling_size_MHz": 10.5, "highest_NQR_line_MHz": 2.96}, "Hf": {"Vzz_1e21_V_per_m2": 2.27, "asymmetry": 0.55, "isotope": "177Hf", "quadrupole_coupling_size_MHz": 185, "highest_NQR_line_MHz": 38.4}, "Se1": {"Vzz_1e21_V_per_m2": 4.52, "asymmetry": 0.45}, "Se2": {"Vzz_1e21_V_per_m2": 4.42, "asymmetry": 0.04}}}, "structure": {"cell": {"a": 7.827, "c": 10.983}, "sites": [["Mn", "4a", 0, 0.2482, 0], ["Mn", "4c", 0.249, 0.249, 0.375], ["Hf", "4b", 0.5, 0.2378, 0], ["Se", "8d", 0.014, 0.2507, 0.7546], ["Se", "8d", 0.255, 0.4861, 0.9931]], "relaxed_in": "r²SCAN", "starting_structure": "a calculated one from the Alexandria database"}, "ground_state": {"method": "r²SCAN", "program": "dft", "energy_above_hull_meV_per_atom": 42, "magnetic_order": "ferrimagnetic"}, "notes_on_the_results": {"notes": ["By Löwdin's projections, Mn1's d orbitals hold 5.36 electrons, and dxy + dx²−y² − (dxz + dyz)/2 − dz² is 0.00, with z along the axis of Vzz; Mn2's d orbitals hold 5.37 electrons, and dxy + dx²−y² − (dxz + dyz)/2 − dz² is +0.03, with z along the axis of Vzz. These counts move charge from anions to cations, so they compare only between sites with like neighbours, and to about 0.03 electron. A positive imbalance makes Vzz more positive, but uneven p orbitals, which aren't counted, often outweigh it.", "The remaining notes are on the crystal's structure and ground state.", "Without a U, the gap in r²SCAN of a compound with moments on an open d shell can be several times too narrow."]}, "run_times": {"this_property": ["r²SCAN single point with electric field gradients (28 atoms, 64 k-points, spin-polarised): 98 s on 16 vCPUs (Intel Xeon).", "r²SCAN single point (28 atoms, 64 k-points, spin-polarised): 2.4 min on 16 vCPUs (Intel Xeon).", "Together these used 64 vCPU-minutes."]}}